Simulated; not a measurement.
{"formula": "Ca5Pb3", "space_group": "P6_3/mcm", "property": "plasma frequency and Fermi velocity", "method": {"name": "r²SCAN", "program": "The DFT code and BoltzTraP2 26.3.1", "known_error": "In our tests on 28 metals, its plasma frequencies missed the measured ones by 13% in the median and were mostly too high, most of all in the magnets Fe and FeSn, at 1.7 and 2.6 times the measured."}, "notes": ["BoltzTraP2 interpolated the bands from 616 irreducible k-points. The sums over the Fermi surface are at 300 K, without spin–orbit coupling. The plasma frequency is Drude's, unscreened. All electrons are taken to have one mean free path λ, which isn't calculated. Correlations that make electrons heavier are left out.", "The remaining notes are on the crystal's structure and ground state.", "A real form can lie above another if it is made at high pressure or temperature. DFT can also misrank two forms, as r²SCAN puts rutile above anatase, and hcp Co above bcc."], "values": {"plasma_frequency_eV": 1.84, "rms_fermi_velocity_1e5_m_per_s": 2.36, "resistivity_times_mean_free_path_1e-16_ohm_m2": 36.5, "lowest_plasma_frequency_eV": 1.27, "highest_plasma_frequency_eV": 2.63, "resistivity_times_mean_free_path_along_best_axis_1e-16_ohm_m2": 18.6, "resistivity_times_mean_free_path_along_worst_axis_1e-16_ohm_m2": 70.5}, "structure": {"cell": {"a": 9.417, "c": 6.907}, "sites": [["Ca", "4d", "1/3", "2/3", 0], ["Ca", "6g", 0.2715, 0, 0.25], ["Pb", "6g", 0.6159, 0, 0.25]], "relaxed_in": "r²SCAN", "starting_structure": "a calculated one from the Materials Project"}, "ground_state": {"method": "r²SCAN", "program": "dft", "energy_above_hull_meV_per_atom": 25, "magnetic_order": "none"}, "notes_on_the_results": {"notes": ["The plasma frequency is 1.27 eV in the ab plane and 2.63 along c, with a root mean square of 1.84. On their own k-mesh, these sums have 0.77 states per eV and atom at the Fermi level.", "The resistivity times λ is 70.5 × 10⁻¹⁶ Ω m² in the ab plane and 18.6 along c, with a harmonic mean of 36.5.", "The remaining notes are on the crystal's structure and ground state.", "Another structure of this formula, one built by analogy with a form of Ca₅Sn₃, in space group I4/mcm, lies 10 meV per atom below the crystal."]}, "run_times": {"this_property": ["r²SCAN single point with band energies, 9 runs (16 atoms, 150 k-points): from 13 s (bands at 20 k-points) to 67 s (bands at 320 k-points) on 16 vCPUs (AMD EPYC), summing to 6.0 min.", "BoltzTraP2, band interpolation and Boltzmann transport, 5 runs (16 atoms): from 2 s (6 bands, 20 irreducible k-points) to 7 s (7 bands, 616 irreducible k-points) on 4 vCPUs (AMD EPYC), summing to 16 s.", "Together these used 97 vCPU-minutes."]}}